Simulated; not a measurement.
{"formula": "NbPt3", "space_group": "P2_1/m", "property": "relaxed structure and ground state", "method": {"name": "PBE", "program": "VASP 6.6.1", "in_general": "The crystal is relaxed with density functional theory in VASP, a plane-wave PAW code, using PBE, a GGA functional, with spin. DFT starts from a learned potential's guess (PET-MAD or PET-OMat) where that lies near the starting structure, and from the starting structure too where the guess goes far. A few collinear magnetic orders are tried wherever a moment survives, and the relaxation keeps the starting symmetry unless such an order lowers it. All this is at 0 K, for perfectly ordered crystals, without zero-point energy, spin–orbit coupling, a Hubbard U or long-range dispersion forces. VASP gives the energies, forces and stresses, and our own optimiser moves the atoms and the cell, with the stress corrected for the finite cutoff."}, "structure": {"cell": {"a": 4.927, "b": 5.605, "c": 9.393, "beta": 100.66}, "sites": [["Nb", "2e", 0.1206, 0.25, 0.3775], ["Nb", "2e", 0.2869, 0.25, 0.8725], ["Pt", "2e", 0.7075, 0.25, 0.1279], ["Pt", "2e", 0.8909, 0.25, 0.6242], ["Pt", "4f", 0.2082, 0.0013, 0.1229], ["Pt", "4f", 0.3803, 0.5011, 0.6259]], "relaxed_in": "PBE", "starting_structure": "a calculated one from the Materials Project", "before_relaxation": {"space_group": "P2_1/m", "cell": {"a": 4.908, "b": 5.582, "c": 9.37, "beta": 100.65}, "sites": [["Nb", "2e", 0.1201, 0.25, 0.3779], ["Nb", "2e", 0.2867, 0.25, 0.8724], ["Pt", "2e", 0.7069, 0.25, 0.1278], ["Pt", "2e", 0.8907, 0.25, 0.6246], ["Pt", "4f", 0.2083, 0.0016, 0.1228], ["Pt", "4f", 0.3809, 0.5009, 0.6259]]}}, "values": {"volume_Å3_per_atom": 15.93, "density_g_per_cm3": 17.67, "formation_energy_eV_per_atom": -0.673, "band_gap_eV": 0.0, "magnetic_order": "none"}, "notes_on_the_results": {"notes": ["Relaxed NbPt₃: space group P2_1/m, 16 atoms in the primitive cell, 15.93 Å³ per atom, 17.67 g/cm³", "Neighbours: Nb1 has 12 Pt at 2.76 to 2.87 Å [anticuboctahedron]. Nb2 has 12 Pt at 2.75 to 2.87 Å [cuboctahedron]. Pt1 has 8 Pt (2 at 2.80, 2 at 2.82 and 4 at 2.84 Å) and 4 Nb (2 at 2.80, 1 at 2.81 and 1 at 2.87 Å) [cuboctahedron]. Pt2 has 4 Nb (1 at 2.75, 1 at 2.76 and 2 at 2.80 Å) and 8 Pt at 2.79 to 2.89 Å [anticuboctahedron]. Pt3 has 8 Pt at 2.79 to 2.88 Å and 4 Nb (2 at 2.82, 1 at 2.85 and 1 at 2.87 Å) [cuboctahedron]. Pt4 has 8 Pt at 2.79 to 2.89 Å and 4 Nb (2 at 2.82 and 2 at 2.83 Å) [anticuboctahedron]. The shortest Nb–Nb distance is 3.95 Å.", "Formation energy: −0.673 eV per atom, from bcc Nb (space group Im-3m) and fcc Pt (space group Fm-3m).", "Magnetism: no moments. No lower state came from starting with parallel spins.", "Band gap (PBE): none, so it is a metal. The density of states at the Fermi level, averaged over about 0.1 eV, is 0.45 per eV per atom."]}, "run_times": {"this_calculation": ["VASP, PBE single point, 4 runs (16 atoms): from 79 s (24 k-points, spin-polarised, light settings) to 4.1 min (108 k-points, light settings) on 32 vCPUs, summing to 12 min.", "The learned potential PET-OMat, finite-difference Hessian to precondition DFT's relaxation (16 atoms): 10 s on 4 vCPUs (AMD EPYC).", "VASP, PBE relaxation (16 atoms, 90 k-points, 2 steps): 3.5 min on 32 vCPUs (Intel Xeon).", "VASP, PBE single point with band energies (16 atoms, 192 k-points, bands at 168 k-points): 13 min on 32 vCPUs (Intel Xeon).", "Together these used 15 vCPU-hours."]}}